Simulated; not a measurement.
{"molecule": "GeHMe2", "what": "The cross section and rate for the ionisation of hydridodimethylgermanium by electrons, with its polarisability, in the gas", "formula": "C2H7Ge", "ligands": {"Me": "methyl"}, "about": "Each species is calculated as one molecule in vacuum, in its lowest form found. Molecules are chosen to fill series, and some have never been made.", "series": ["The ions of MHMe2, in the gas", "The ions of GeMe2X, in the gas", "The ions of GeHX2, in the gas", "The ions of GeHₙMe2, in the gas", "The ions of GeH₃₋ₙMeₙ, in the gas", "The ions of GeHMeₙ, in the gas"], "method": {"structure": "The lowest form found of the neutral, a doublet, from starts that the learned potential OrbMol-v2 proposed. It was relaxed in ωB97X-D3(BJ), in PySCF.", "cross_section": "The binary-encounter-Bethe (BEB) model of Kim and Rudd (Phys. Rev. A 50, 3954), a formula with no fitted constant, on the binding and kinetic energies of Hartree–Fock orbitals from PySCF 2.15.1. Those are in def2-TZVP. The level with the largest share (96%) of the orbital that ωB97X-D3(BJ)'s ion lacks is moved to ωB97M-V's vertical ionisation energy, as is any that lies above that, and the others keep Hartree–Fock's energies, which are often too deep. The rates depend strongly on those levels, so they're rougher than the peak. It's the total over all the ions that a collision gives, but leaves out excitation followed by autoionisation. Orbitals of like energies are listed together. Atoms beyond Ne have that basis uncontracted, and SBKJC core potentials, after Huo and Kim (Chem. Phys. Lett. 319, 576). Ionisation from those cores is left out.", "on_G₀W₀'s_levels": "The same sum, on ωB97X-D3(BJ)'s orbitals in that basis, with their binding energies from PySCF's G₀W₀ (density-fitted, by analytic continuation), and with no level moved. Each estimates a band of the photoelectron spectrum, without spin–orbit coupling, though beyond about 20 eV a real band often breaks up into satellites. Levels that DFT puts deeper than 40 eV only keep DFT's energies, and are marked so. A level's make-up is Löwdin's, in the free atoms' orbitals. Each spin has levels of its own, which only roughly stand for the ion's multiplets.", "dipole_and_polarisability": "ωB97M-V without its VV10 term, in PySCF, with all electrons in x2c-TZVPPall and diffuse functions. The polarisability is the electronic part alone, from the dipole in small static fields."}, "checks_against_measurements": ["On 13 measured peak cross sections of main-group molecules (etchants, CO2 and halides of Si, Ga, Ge and Sn), BEB on Hartree–Fock's levels is off by a mean of 1.54 Å² (20.6%), and it misses the limits that were set beforehand (20% in values, 50% in their differences, and 85% of those with the right sign). Its mean signed error is -9.8%, and its largest is 3.71 Å². Its differences between related molecules are 38% off, and 10 of the 11 that are clearly not zero have the right sign. On those 13, BEB on G₀W₀'s levels is off by 22.7%, and misses the limits too. On 7 more (alcohols, oxides of nitrogen and C2H2), which are too few to judge, the two are off by 12.5% and 20.6%, or 16.1% and 19.5% with a rough value for SiMe4.", "The rates, and the cross sections away from the peak, aren't checked.", "On 240 measured photoelectron bands up to 20 eV, of 50 small closed-shell molecules with no metal (matched in order), G₀W₀ is off by a mean of 0.24 eV (1.6%) and at most 1.0 eV, which passes the limit of 3% that was set beforehand. On 58 measured first bands of closed shells, many with heavy atoms, G₀W₀ is off by a mean of 0.15 eV (1.3%) and at most 0.5 eV, which passes the limit of 3% that was set beforehand. Radicals' aren't checked.", "On 16 measured polarisabilities (of hydrides, halides, three metallocenes and OsO4), ωB97M-V is off by a mean of 0.31 Å³ (3.6%), which passes the limit of 6% that was set beforehand, as do its trends. It had no case like this one, so this counts as unchecked."], "vertical_ionisation_energy_eV": {"ωB97M-V": 7.62, "PBE0-D3(BJ)": 7.67, "r²SCAN-D4": 7.76, "B2GP-PLYP-D3(BJ)": 7.64, "CCSD(T)": 7.7}, "Hartree–Fock_orbitals_[binding_eV,kinetic_eV,electrons]": [[8.3, 15.7, 1, "moved to the ionisation energy"], [11.2, 26.1, 1], [11.5, 26.3, 1], [11.6, 19.4, 1], [12.0, 19.5, 1], [14.9, 26.0, 4], [15.3, 24.4, 3], [15.5, 23.7, 1], [17.3, 15.2, 1], [18.5, 14.8, 1], [25.1, 33.1, 2], [25.9, 29.6, 2], [305.1, 435.9, 4]], "BEB_cross_section_Å²": {"8 eV": 0.0706, "10 eV": 0.455, "12 eV": 0.876, "15 eV": 1.92, "20 eV": 4.31, "30 eV": 7.53, "50 eV": 9.82, "70 eV": 10.1, "100 eV": 9.51, "200 eV": 7.22, "500 eV": 4.09, "1000 eV": 2.44}, "its_peak": {"eV": 65, "Å²": 10.1}, "BEB_rate_coefficient_for_Maxwellian_electrons_m³_per_s": {"kT = 2 eV": {"value": 5.4e-16, "with_the_methods'_highest_and_lowest_ionisation_energies": [5e-16, 5.4e-16]}, "kT = 3 eV": {"value": 3.2e-15, "with_the_methods'_highest_and_lowest_ionisation_energies": [3e-15, 3.2e-15]}, "kT = 5 eV": {"value": 1.7e-14, "with_the_methods'_highest_and_lowest_ionisation_energies": [1.7e-14, 1.7e-14]}, "kT = 10 eV": {"value": 7.8e-14, "with_the_methods'_highest_and_lowest_ionisation_energies": [7.7e-14, 7.8e-14]}}, "on_G₀W₀'s_levels": {"G₀W₀_levels_[binding_eV,kinetic_eV,electrons,make-up]": [[7.9, 16.2, 1, "70% Ge 4p"], [10.8, 26.9, 1, "68% C 2p, 21% Ge 4p"], [11.0, 27.1, 1, "68% C 2p, 21% Ge 4p"], [11.2, 20.0, 1, "42% H 1s, 28% Ge 4p"], [11.5, 20.2, 1, "43% H 1s, 27% C 2p"], [14.1, 26.5, 4, "59% C 2p, 38% H 1s"], [14.5, 24.4, 4, "58% C 2p, 35% H 1s"], [16.2, 15.7, 1, "38% Ge 4s, 32% C 2p"], [16.9, 15.7, 1, "41% Ge 4s, 29% C 2p"], [22.2, 34.1, 2, "52% C 2s, 38% H 1s"], [22.8, 29.6, 2, "49% C 2s, 36% H 1s"], [279.2, 435.5, 4, "99% C 1s", "DFT's"]], "BEB_cross_section_Å²": {"8 eV": 0.0226, "10 eV": 0.374, "12 eV": 0.896, "15 eV": 2.14, "20 eV": 4.82, "30 eV": 8.31, "50 eV": 10.7, "70 eV": 10.9, "100 eV": 10.2, "200 eV": 7.73, "500 eV": 4.36, "1000 eV": 2.6}, "its_peak": {"eV": 64, "Å²": 10.9}, "BEB_rate_coefficient_for_Maxwellian_electrons_m³_per_s": {"kT = 2 eV": 5.2e-16, "kT = 3 eV": 3.3e-15, "kT = 5 eV": 1.8e-14, "kT = 10 eV": 8.6e-14}, "agreement": "Its first level, at 7.87 eV, is 3% above ωB97M-V's vertical ionisation energy. Its peak is 8% above that on Hartree–Fock's levels, and its rate at kT = 3 eV is 3% above theirs."}, "in_ωB97M-V": {"dipole_moment_D": 0.75, "mean_polarisability_Å³": 9.31}, "atoms_in_ωB97X-D3(BJ)_Å": "Ge 0.000 0.000 0.000; H -0.546 -0.705 -1.268; C -1.224 1.436 0.541; H -0.863 1.920 1.450; H -1.280 2.185 -0.254; H -2.225 1.046 0.724; C 1.785 0.732 -0.362; H 2.191 1.204 0.534; H 1.716 1.485 -1.152; H 2.469 -0.052 -0.687", "run_times": ["ωB97X-D3(BJ) relaxations of a neutral species, with its vibrations, and its single points in four functionals and with spin–orbit coupling, and its ions at that structure, its Hartree–Fock orbitals and its dipole in small fields, in PySCF (10 atoms): 342 s on 4 vCPUs (Intel Xeon).", "ωB97X-D3(BJ) single points of a neutral and its cation, with the neutral's Hartree–Fock orbitals and G0W0 levels, in PySCF (10 atoms): 59 s on 4 vCPUs (Intel Xeon)."]}